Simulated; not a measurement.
{"formula": "SrPd2PtAs", "space_group": "P4/nmm", "property": "orbital make-up of the electronic states", "method": {"name": "r²SCAN, with Löwdin's projections of the states", "program": "our DFT code", "known_error": "In our tests on 61 crystals, our DFT code and VASP agreed within 0.05 eV on a centre and 1 point on a share nine times in ten, but another choice of orbitals often changes a share by 10 to 60% of itself, and typically moves a centre by 0.1 eV, or by 0.3 for an early metal's d and 0.7 for a metal's p."}, "notes": ["Our DFT code projects the states on free atoms' orbitals, made orthogonal by Löwdin's method, and our own script averages over energy, so counts and shares are approximate.", "A shell's centre is the mean energy of the middle 80% of its filled states, over all its element's atoms, and its marks are the means around their 10% and 90% points. Its count includes its share of the bonds, so a formally empty shell has one too.", "Energies are from the Fermi level, and states are counted down to −12 eV, or −17 for As 4s and As 4p. A shell may have gaps between its marks, so its centre is a mean and needn't be a level. Weight in a distant band can pull a mark far out, and the centre too.", "Densities of states are of both spins, and are converged to about 5%, except beside narrow peaks and in dips. Those at the Fermi level are averaged over about 0.1 eV, so beside a steep edge they take in its tail.", "The rest of the states lies in shells that aren't named, such as most elements' outer s, or in no orbital, as between the atoms. Most metals' empty p shells aren't projected on, so their neighbours' counts and shares take in part of that weight.", "The empty d shell of Sr is projected on for the shares, and not for the counts.", "The d shell of Sr is wide enough to take in part of the neighbours' states, so its weight at the Fermi level can be too high.", "These states are calculated without spin–orbit coupling, which would split Pt 5d."], "structure": {"origin_choice": 2, "cell": {"a": 5.952, "c": 5.526}, "sites": [["Sr", "2a", 0.75, 0.25, 0], ["Pd", "4e", 0, 0, 0.5], ["Pt", "2c", 0.25, 0.25, 0.165], ["As", "2c", 0.25, 0.25, 0.7363]], "relaxed_in": "r²SCAN", "starting_structure": "a calculated one, made by putting other elements into a structure from the Materials Project or the Crystallography Open Database and relaxing it with the learned potential PET-OMat"}, "values": {"filled_shells": {"Pd 4d": {"electrons_per_atom": 9.3, "centre_eV": -2.89, "lower_mark_eV": -4.7, "upper_mark_eV": -1.4}, "Pt 5d": {"electrons_per_atom": 9.2, "centre_eV": -2.92, "lower_mark_eV": -4.6, "upper_mark_eV": -1.3}, "As 4s": {"electrons_per_atom": 1.6, "centre_eV": -12.05, "lower_mark_eV": -12.5, "upper_mark_eV": -6.9}, "As 4p": {"electrons_per_atom": 3.8, "centre_eV": -4.18, "lower_mark_eV": -6.2, "upper_mark_eV": -0.8}}, "states_at_the_fermi_level_per_eV_per_atom": 0.49, "mean_states_per_eV_per_atom_in_ranges_from_the_fermi_level": {"−1.5 to 0 eV": 0.61, "−0.3 to 0 eV": 0.48, "0 to 0.3 eV": 0.47, "0 to 1.5 eV": 0.33}, "shares_at_the_fermi_level_percent": {"Pd 4d": 33, "As 4p": 26, "Pt 5d": 20, "Sr 4d": 6, "As 4s": 1, "the rest": 15}, "states_at_the_fermi_level_per_eV_per_atom_of_its_element": {"Sr 4d": 0.14, "Pd 4d": 0.4, "Pt 5d": 0.49, "As 4s": 0.015, "As 4p": 0.63}}, "ground_state": {"method": "r²SCAN", "program": "our DFT code", "energy_above_hull_meV_per_atom": 0, "magnetic_order": "none"}, "notes_on_the_results": {"notes": ["Within 1.5 eV of the Fermi level the density of states, per eV and atom and averaged over about 0.1 eV, is highest (0.97) at −1.10 eV. Within 1.5 eV of the Fermi level it is lowest (0.15) at +0.90 eV."]}, "run_times": {"this_property": ["Our DFT code, r²SCAN single point with density of states, 2 runs (10 atoms, 252 k-points, 1,452-point k-mesh for the density of states): 21 s each on 16 vCPUs.", "Of these, the runs added for the analysis of the shells (methods run: r²SCAN) used 5.6 vCPU-minutes.", "Of these, the runs added for the analysis of the Fermi level (methods run: r²SCAN) used 5.6 vCPU-minutes.", "A calculation may also rest on runs that weren't added for it."]}}